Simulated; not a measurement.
{"material": "A free film of polar orthorhombic (Pca2₁) ZrO2 with (001) faces, 4 layers of cations thick, in a 1×2 cell, at its crystal's own lattice, with 1 × (O²⁻ added on the polarisation's positive face and O²⁻ taken off on its negative one) in the cell", "series": ["A free film of polar orthorhombic (Pca2₁) ZrO2 with (001) faces, in a 1×2 cell, at its crystal's own lattice, with 1 × (O²⁻ added on the polarisation's positive face and O²⁻ taken off on its negative one) in the cell. What changes is the thickness.", "A free film of a compound in the phase polar orthorhombic (Pca2₁) with (001) faces, 4 layers of cations thick, in a 1×2 cell, at its crystal's own lattice, with 1 × (O²⁻ added on the polarisation's positive face and O²⁻ taken off on its negative one) in the cell. What changes is the compound."], "method": "Plane-wave PAW DFT in VASP 6.6.1, with static nuclei and a 600 eV cutoff, on a neutral periodic film of Zr16O32 with 14 Å of vacuum and a dipole correction. It was cut from the crystal's r²SCAN+rVV10 structure (indexed on a cell of 5.273, 5.062 and 5.085 Å at 90.0°, 90.0° and 90.0°), with a face of 5.062 × 10.546 Å at 90.0°. Energies are on a 2×1 k-mesh that is shifted off Γ. Levels are on a 2×1 one with Γ, which can miss a band's edge, and so are HSE06's energies, as differences from r²SCAN+rVV10's. One-shot HSE06 is HSE06's energy and levels on r²SCAN+rVV10's orbitals, without self-consistency. There is no vibrational energy, substrate or electrode. The learned potential PET-MAD, with an electrostatic term of ours, relaxed 787 arrangements of a face on 1 cut of the crystal, with the inside held, and then 48 whole films. It also relaxed 15 starts made from the forms that like films take at another thickness or strain, in a smaller cell or in a like compound. This film comes from such a start. With steps from PET-MAD, r²SCAN+rVV10 relaxed 11 structures, and this is the lowest that keeps the phase. The others ended +0.16, +0.31, +0.42, -0.57, -0.57, -1.39, -1.39, -1.74, -2.35 and -2.50 eV from it. No larger cell was searched, and no other phase unless this film or a like one fell into it. Its cations were cut only as they can be in the face's smallest cell. Every atom was free, with no symmetry. The other functionals' values are single points on that structure and on its crystal's. By our own marks, a film keeps its phase if at most a twentieth of its middle layers' bonds break, as few are new, and as vectors they lie within 0.35 Å of the crystal's on average. A bond that moves by over 1.2 Å counts as broken.", "known_errors": ["We have no measured energy for this sort of ending.", "The crystals' ionisation energies in HSE06, one-shot or self-consistent, against 9 from photoemission on oxides and GaN: 7% off on average (our mark is 10%), and 3 are too large in size; the changes between them are 71% off (mark 50%), and 24 of 27 go the right way. This missed our marks.", "A search with twice the effort, from another seed, found a lower form, by over 0.02 J/m², in 3 of 34 films with an ending or moved ions that keep their phase. The largest gain was 0.09 J/m², or 8% of their mean surface energy.", "The records give the forms so found, but a film with no such start may have missed as much.", "In PBEsol, Quantum ESPRESSO's energies for each area differ from VASP's by 1.1% on average, in 82 of our bare films.", "On average over the 319 of our bare ZrO2 films that had both, one-shot HSE06 differs from self-consistent HSE06 by 0.2% in the energy for each area, +0.05 eV (+0.6%) in the ionisation energy and +0.12 eV (+2.4%) in the gap."], "doubts": ["Some of these results are doubtful; see the notes after them."], "thickness_at_the_crystal's_density_nm": 1.02, "r²SCAN+rVV10_phase": "Of the 84 bonds that its middle has as cut, it has broken 1, and it has made 1 new. As vectors they lie 0.28 Å from the crystal's. The coordination there is 6.6. So it keeps its phase. It is only metastable, as another film that was found lies 2.50 eV a cell (156 meV per cation) lower in r²SCAN+rVV10, at the same lattice. Of the 84 bonds that that one's middle has as cut, it has broken 16, and it has made 6 new. As vectors they lie 0.69 Å from the crystal's. The coordination there is 6.4. So it has left its phase, as it was cut. Of the compound's crystals that we calculated, each turned and strained to fit, the nearest to its middle is antipolar orthorhombic (Pbca), with the atoms a root-mean-square 0.46 Å off, and the next is cubic (Fm-3m), at 0.50 Å. That is no close fit.", "energies": {"about": "The film's energy over that of its crystal, for the area of its two faces, so it's their mean.", "surface_energy_J_per_m2": {"r²SCAN+rVV10": 2.079, "r²SCAN": 1.838, "PBEsol": 1.729, "LDA": 1.991, "one-shot HSE06": 1.716, "HSE06": 1.715, "spread_as_percent_of_the_main_value": 18}, "the_compound's_usual_phase": "monoclinic (P2₁/c)", "the_film's_energy_over_that_phase's_crystal_meV_per_cation": {"r²SCAN+rVV10": 900.6, "r²SCAN": 815.4, "PBEsol": 772.4, "LDA": 869.4, "one-shot HSE06": 777.2, "HSE06": 777.1}, "its_own_crystal's_part_of_that_meV_per_cation": {"r²SCAN+rVV10": 34.8, "r²SCAN": 50.0, "PBEsol": 52.3, "LDA": 40.1, "one-shot HSE06": 62.4, "HSE06": 62.7}, "energy_of_the_change_from_the_bare_film_eV": {"for": "each pair of charges", "r²SCAN+rVV10": 2.368, "r²SCAN": 2.587, "PBEsol": 2.158, "LDA": 1.815, "one-shot HSE06": 2.682, "HSE06": 2.675, "methods_agree_on_the_sign": "yes"}}, "r²SCAN+rVV10_stress": {"about": "The film's stress beyond its crystal's, as the mean of its two faces. It's positive where a face would shrink, and x is along the cell's first axis.", "surface_stress_N_per_m": {"xx": 0.24, "yy": 0.82, "xy": 1.8}}, "r²SCAN+rVV10_polarisation": {"the_crystal's_bound_charge_by_formal_charges": "1.82 e on each face of the cell (55 μC/cm²), positive on the bottom", "opposite_charge_of_the_moved_ions_e": 2, "cations'_mean_shift_against_the_anions_along_x_y_and_the_normal_A": {"in_the_crystal": [0.0, 0.0, -0.289], "in_the_film's_middle": [0.02, 0.024, -0.323]}, "about_that_shift": "The film's is the crystal's, plus the mean change in each middle cation's offset from the centre of the 8 anions that are its nearest in the unstrained crystal.", "that_shift_in_the_middle_along_the_crystal's_as_percent_of_it": 112}, "levels_eV": {"the_top's_vacuum_over_the_bottom's": {"r²SCAN+rVV10": 0.26, "r²SCAN": 0.26, "PBEsol": 0.24, "LDA": 0.24, "HSE06": 0.24}, "about_the_edges": "Against the vacuum beside each face. The film's own edges are its last filled and first empty levels, wherever in the film they lie. The crystal's edges are those of the bulk, placed by the mean potential at the middle layers' cations, so they leave out surface states and confinement.", "the_film's_own_edges": {"r²SCAN+rVV10": {"top": {"ionisation_energy": 7.29, "electron_affinity": 3.82}, "bottom": {"ionisation_energy": 7.03, "electron_affinity": 3.57}, "gap": 3.47}, "one-shot HSE06": {"top": {"ionisation_energy": 8.04, "electron_affinity": 3.38}, "bottom": {"ionisation_energy": 7.79, "electron_affinity": 3.13}, "gap": 4.66}, "HSE06": {"top": {"ionisation_energy": 8.0, "electron_affinity": 3.46}, "bottom": {"ionisation_energy": 7.76, "electron_affinity": 3.22}, "gap": 4.54}}, "the_crystal's_edges": {"r²SCAN+rVV10": {"top": {"ionisation_energy": 7.86, "electron_affinity": 3.48}, "bottom": {"ionisation_energy": 7.61, "electron_affinity": 3.23}, "gap": 4.38}, "one-shot HSE06": {"top": {"ionisation_energy": 8.61, "electron_affinity": 3.0}, "bottom": {"ionisation_energy": 8.36, "electron_affinity": 2.75}, "gap": 5.61}, "HSE06": {"top": {"ionisation_energy": 8.62, "electron_affinity": 3.11}, "bottom": {"ionisation_energy": 8.38, "electron_affinity": 2.87}, "gap": 5.5}}}, "r²SCAN+rVV10_structure": {"about": "Coordinations are Hoppe's effective ones, with their weighted bond lengths. An anion's charge is Bader's, with its hydrogens'. A face's anions are those down to 1.2 Å under its outer layer of cations.", "space_group_within_0.05_A": "P1", "its_cut_leaves_two_like_faces": false, "the_crystal": {"coordination": 6.8, "bond_A": 2.148, "bader_charge_e": 2.68, "anions": ["8 O on 3 cations at 2.12 Å, -1.33 e", "8 O on 4 cations at 2.19 Å, -1.35 e"]}, "layers_of_cations_from_the_top": {"coordination": [5.2, 6.7, 6.6, 4.8], "bond_A": [2.082, 2.156, 2.143, 2.045], "bader_charge_e": [2.59, 2.67, 2.67, 2.59]}, "spacings_between_them_A": [2.466, 2.523, 2.569], "their_changes_from_the_crystal's_percent": [-3.0, -0.8, 1.1], "each_face's_anions_and_any_foreign_ones_inside": {"top": ["3 O on 2 cations at 2.01 Å, -1.22 e", "4 O on 3 cations at 2.17 Å, -1.34 e", "1 O on 4 cations at 2.24 Å, -1.37 e"], "bottom": ["5 O on 2 cations at 1.99 Å, -1.27 e", "2 O on 4 cations at 2.25 Å, -1.38 e"]}, "cell_A": [[5.062, 0.0, 0.0], [0.0, 10.546, 0.0], [0.0, 0.0, 24.0]], "fractional_positions": {"O": "0.4596 0.6362 0.7088; 0.4650 0.3664 0.7060; 0.4890 0.9122 0.7053; 0.8802 0.1849 0.6445; 0.9158 0.6755 0.6373; 0.0493 0.9233 0.6319; 0.0194 0.4251 0.6248; 0.4154 0.1179 0.6102; 0.5231 0.8619 0.6030; 0.4406 0.6128 0.6029; 0.5022 0.3717 0.6005; 0.8877 0.0613 0.5427; 0.1003 0.7919 0.5353; 0.0680 0.3040 0.5237; 0.9016 0.5573 0.5231; 0.4674 0.1343 0.5029; 0.5715 0.8711 0.5028; 0.4470 0.6280 0.4959; 0.5303 0.3825 0.4941; 0.1135 0.9517 0.4600; 0.0687 0.4373 0.4238; 0.9410 0.6919 0.4233; 0.9404 0.1767 0.4195; 0.5546 0.8820 0.3977; 0.4706 0.1209 0.3961; 0.4743 0.6293 0.3849; 0.5449 0.3775 0.3836; 0.0225 0.9138 0.3406; 0.0823 0.3225 0.3196; 0.9646 0.6021 0.3117; 0.5920 0.1228 0.2920; 0.5278 0.8310 0.2912", "Zr": "0.6539 0.5128 0.6627; 0.2863 0.7643 0.6608; 0.2417 0.2777 0.6529; 0.7039 0.0012 0.6517; 0.7329 0.2381 0.5593; 0.7466 0.7251 0.5579; 0.2432 0.9740 0.5517; 0.2460 0.4832 0.5481; 0.7368 0.0153 0.4556; 0.2810 0.7752 0.4499; 0.2839 0.2579 0.4465; 0.7112 0.5248 0.4446; 0.2103 0.4889 0.3494; 0.7562 0.2338 0.3466; 0.7884 0.7570 0.3426; 0.3873 0.9800 0.3297"}}, "notes_on_the_results": {"doubts": ["Any faces with which it leaves its phase are passed over, so its faces needn't be those that it has at other thicknesses.", "No barrier towards the lower film was calculated, so this one may only rest on a shoulder on the way there.", "The bare film leaves this phase, so the energy of the change from it includes that, and is only rough. "]}, "run_times": ["a crystal's r²SCAN+rVV10 relaxation in VASP, with steps from PET-MAD, 10 runs (12 to 24 atoms): 274 to 1,537 s each on 16 vCPUs (AMD EPYC, Intel Xeon).", "a search of the faces with the learned potential PET-MAD, 5 runs (24 to 48 atoms): 201 to 833 s each on 16 vCPUs (AMD EPYC, Intel Xeon).", "a film's r²SCAN+rVV10 relaxation in VASP, with steps from PET-MAD, 19 runs (24 to 48 atoms): 262 to 2,173 s each on 16 vCPUs (AMD EPYC, Intel Xeon).", "relaxations with the learned potential PET-MAD, 6 runs (24 to 48 atoms): 35 to 105 s each on 8 vCPUs (AMD EPYC, Intel Xeon).", "a film's single points in VASP, in r²SCAN+rVV10, r²SCAN, PBEsol and the LDA, with Bader's charges by critic2, 2 runs (24 to 48 atoms): 291 to 807 s each on 16 vCPUs (AMD EPYC, Intel Xeon).", "a film's one-shot HSE06 single point in VASP, after one in r²SCAN+rVV10, 2 runs (24 to 48 atoms): 175 to 410 s each on 16 vCPUs (Intel Xeon).", "a film's HSE06 single point in VASP, after one in r²SCAN+rVV10 (48 atoms): 1,485 s on 32 vCPUs (AMD EPYC).", "a crystal's single points in VASP, in r²SCAN+rVV10, r²SCAN, PBEsol and the LDA, with Bader's charges by critic2, 2 runs (12 to 24 atoms): 222 to 511 s each on 8 vCPUs (AMD EPYC).", "a crystal's one-shot HSE06 single point in VASP, after one in r²SCAN+rVV10 (24 atoms): 177 s on 16 vCPUs (AMD EPYC).", "a crystal's HSE06 single point in VASP, after one in r²SCAN+rVV10, 3 runs (12 to 24 atoms): 675 to 1,197 s each on 32 vCPUs (AMD EPYC, Intel Xeon).", "a crystal's single points in VASP, in r²SCAN+rVV10, r²SCAN, PBEsol and the LDA, with Bader's charges by critic2, 2 runs (12 atoms): 179 to 240 s each on 16 vCPUs (AMD EPYC).", "a crystal's one-shot HSE06 single point in VASP, after one in r²SCAN+rVV10, 3 runs (12 atoms): 152 to 197 s each on 8 vCPUs (AMD EPYC).", "a film's HSE06 single point in VASP, after one in r²SCAN+rVV10 (24 atoms): 1,262 s on 16 vCPUs (Intel Xeon).", "a crystal's HSE06 single point in VASP, after one in r²SCAN+rVV10 (12 atoms): 718 s on 16 vCPUs (AMD EPYC).", "a crystal's r²SCAN+rVV10 relaxation in VASP, with steps from PET-MAD, 2 runs (12 atoms): 330 to 446 s each on 8 vCPUs (Intel Xeon)."]}